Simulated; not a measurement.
{"formula": "TiCr3Al2C2", "space_group": "P3m1", "property": "orbital make-up of the electronic states", "method": {"name": "r²SCAN, with Löwdin's projections of the states", "program": "our DFT code", "known_error": "In our tests on 61 crystals, our DFT code and VASP agreed within 0.05 eV on a centre and 1 point on a share nine times in ten, but another choice of orbitals often changes a share by 10 to 60% of itself, and typically moves a centre by 0.1 eV, or by 0.3 for an early metal's d and 0.7 for a metal's p."}, "notes": ["Our DFT code projects the states on free atoms' orbitals, made orthogonal by Löwdin's method, and our own script averages over energy, so counts and shares are approximate.", "A shell's centre is the mean energy of the middle 80% of its filled states, over all its element's atoms, and its marks are the means around their 10% and 90% points. Its count includes its share of the bonds, so a formally empty shell has one too.", "Energies are from the Fermi level, and states are counted down to −17 eV. A shell may have gaps between its marks, so its centre is a mean and needn't be a level. Weight in a distant band can pull a mark far out, and the centre too.", "Densities of states are of both spins, and are converged to about 5%, except beside narrow peaks and in dips. Those at the Fermi level are averaged over about 0.1 eV, so beside a steep edge they take in its tail.", "The rest of the states lies in shells that aren't named, such as most elements' outer s, or in no orbital, as between the atoms. Most metals' empty p shells aren't projected on, so their neighbours' counts and shares take in part of that weight.", "The remaining notes are on the crystal's structure and ground state.", "r²SCAN puts the magnetic metals Cr, Fe and Co too low in energy beside many of their compounds, so one that has been made can seem unstable, most of all where that element is among its competing phases.", "r²SCAN can give a metal moments that are too large, or that the real one lacks, and can choose the wrong order."], "caution": "The crystal's structure or ground state is in some doubt; see the notes after the results.", "values": {"filled_shells": {"Ti 3d": {"electrons_per_atom": 2.9, "centre_eV": -2.6, "lower_mark_eV": -6.9, "upper_mark_eV": -0.5}, "Cr 3d": {"electrons_per_atom": 5.1, "centre_eV": -2.59, "lower_mark_eV": -6.2, "upper_mark_eV": -0.6}, "Al 3p": {"electrons_per_atom": 2.2, "centre_eV": -3.5, "lower_mark_eV": -7.4, "upper_mark_eV": -1.3}, "C 2p": {"electrons_per_atom": 3.2, "centre_eV": -4.64, "lower_mark_eV": -6.3, "upper_mark_eV": -2.7}}, "states_at_the_fermi_level_per_eV_per_atom": 0.37, "mean_states_per_eV_per_atom_in_ranges_from_the_fermi_level": {"−1.5 to 0 eV": 0.58, "−0.3 to 0 eV": 0.42, "0 to 0.3 eV": 0.41, "0 to 1.5 eV": 0.7}, "shares_at_the_fermi_level_percent": {"Cr 3d": 72, "Ti 3d": 14, "Al 3p": 5, "C 2p": 4, "the rest": 3}, "states_at_the_fermi_level_per_eV_per_atom_of_its_element": {"Ti 3d": 0.43, "Cr 3d": 0.72, "Al 3p": 0.08, "C 2p": 0.063}}, "structure": {"cell": {"a": 2.902, "c": 13.006}, "sites": [["Ti", "1a", 0, 0, 0], ["Cr", "1a", 0, 0, 0.3355], ["Cr", "1b", "1/3", "2/3", 0.5004], ["Cr", "1b", "1/3", "2/3", 0.8244], ["Al", "1a", 0, 0, 0.6615], ["Al", "1b", "1/3", "2/3", 0.1765], ["C", "1c", "2/3", "1/3", 0.4169], ["C", "1c", "2/3", "1/3", 0.9054]], "relaxed_in": "r²SCAN", "starting_structure": "a calculated one from the Materials Project"}, "ground_state": {"method": "r²SCAN", "program": "our DFT code", "energy_above_hull_meV_per_atom": 96, "magnetic_order": "antiferromagnetic"}, "notes_on_the_results": {"notes": ["Within 1.5 eV of the Fermi level the density of states, per eV and atom and averaged over about 0.1 eV, is highest (0.92) at +1.15 eV. Within 1.5 eV of the Fermi level it is lowest (0.37) at the Fermi level.", "The remaining notes are on the crystal's structure and ground state.", "In its magnetic order, a distortion strains the crystal by up to 0.6% and shifts atoms by up to 0.03 Å, which is averaged out in the structure that is given."]}, "run_times": {"this_property": ["Our DFT code, r²SCAN single point with density of states (16 atoms, 252 k-points, 1,495-point k-mesh for the density of states, spin-polarised): 95 s on 16 vCPUs (AMD EPYC)."]}}